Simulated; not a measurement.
{"formula": "BiNi4O8", "space_group": "R-3", "property": "Bader charges", "method": {"name": "r²SCAN+U (U = 2.4 eV on Ni), with Bader's analysis of the density", "program": "our DFT code", "known_error": "In our tests on over 100 crystals, our DFT code's and VASP's mean charges of an element differed by 0.01 e in the median, and by about 0.3 e at most, in perchlorates, where our DFT code's match a calculation with all the electrons."}, "notes": ["Sites are numbered by element in the order of the structure's list, and are given only where an element's atoms differ by 0.05 e or more.", "A Bader charge is not an oxidation state: in a salt it's usually smaller, and in an alloy it also counts how the atoms share the space.", "Our own script averages the atoms' charges, and gives any maximum of the density on a bond between two like atoms of a non-metal or metalloid to those atoms.", "Electrons between the atoms, as in an electride, count as an atom's unless the density has a maximum there.", "The values leave out spin–orbit coupling.", "The remaining notes are on the crystal's structure and ground state.", "r²SCAN+U can choose the wrong magnetic order, or give one to a crystal that really has none."], "caution": "The crystal's structure or ground state is in some doubt; see the notes after the results.", "structure": {"cell": {"a": 5.768, "c": 15.442}, "sites": [["Bi", "3a", 0, 0, 0], ["Ni", "3b", 0, 0, 0.5], ["Ni", "9d", 0.5, 0, 0.5], ["O", "6c", 0, 0, 0.2229], ["O", "18f", 0.0121, 0.4834, 0.7601]], "relaxed_in": "r²SCAN+U (U = 2.4 eV on Ni)", "starting_structure": "a calculated one from the Alexandria database"}, "values": {"mean_charges_e": {"Bi": 2.5, "Ni": 1.42, "O": -1.02}, "charges_of_unlike_sites_e": {"O1": -0.89, "O2": -1.07}, "mean_basin_volumes_Å3": {"Bi": 14.1, "Ni": 7.7, "O": 12.9}}, "ground_state": {"method": "r²SCAN+U", "program": "our DFT code", "energy_above_hull_meV_per_atom": 133, "magnetic_order": "antiferromagnetic"}, "notes_on_the_results": {"notes": ["The remaining notes are on the crystal's structure and ground state.", "The crystal comes out as a metal with its U, which suits insulators: a U favours moments, and an order of charges or orbitals that would open a gap can be missed."]}, "run_times": {"this_property": ["Our DFT code, r²SCAN+U single point with Bader charges (26 atoms, 392 k-points, spin-polarised): 9.6 min on 16 vCPUs (AMD EPYC)."]}}